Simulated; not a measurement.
{"formula": "Cr5Ga", "space_group": "Cmmm", "property": "band gap", "method": {"name": "HSE06, without phonons or spin–orbit coupling", "program": "dft", "known_error": "In our tests HSE06 closed several narrow gaps, of up to 0.3 eV, and an optical one of 0.75 eV. A zero can also be false where the real crystal has a lower symmetry."}, "notes": ["The remaining notes are on the crystal's structure and ground state.", "r²SCAN puts the magnetic metals Cr, Fe and Co too low in energy beside many of their compounds, so one that has been made can seem unstable, most of all where that element is among its competing phases.", "r²SCAN can give a metal moments that are too large, or that the real one lacks, and can choose the wrong order.", "r²SCAN's large moments on Cr made several metals' volumes over 5% too large in our tests."], "structure": {"cell": {"a": 4.219, "b": 12.648, "c": 2.997}, "sites": [["Cr", "2a", 0, 0, 0], ["Cr", "4i", 0, 0.3301, 0], ["Cr", "4j", 0, 0.1653, 0.5], ["Ga", "2c", 0.5, 0, 0.5]], "relaxed_in": "r²SCAN", "starting_structure": "a calculated one from the Alexandria database"}, "values": {"band_gap_eV": 0.0}, "ground_state": {"method": "r²SCAN", "program": "dft", "energy_above_hull_meV_per_atom": 18, "band_gap_eV": 0.0, "magnetic_order": "ferrimagnetic"}, "notes_on_the_results": {"notes": ["The valence and conduction bands overlap, by at least 0.54 eV.", "Neither spin has a gap at the Fermi level in HSE06."]}, "run_times": {"this_property": ["HSE06 single point with band energies (6 atoms, 243 k-points, bands at 9 k-points, spin-polarised): 5.2 min on 16 vCPUs (AMD EPYC).", "HSE06 single point (6 atoms, 243 k-points, spin-polarised): 2.6 min on 16 vCPUs (AMD EPYC).", "Together these used 2.1 vCPU-hours."]}}